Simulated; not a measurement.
{"material": "amorphous SiO₂/largely crystalline HfO₂ with an oxide layer of 75% Lu and 25% V", "family": "dipole layers between amorphous silica and largely crystalline hafnia", "design": {"dopant": "Lu", "codopant": "V", "share": 25}, "added_cations_1e14_per_cm2": {"Lu": 5.44, "V": 1.81}, "method": "Learned potentials made this structure. NEP89 quenched the two films, and PET-MAD relaxed them, and then, with every mass set to 25 u, melted the middle of the stack at 5000 K, held it at 3200 K for 4.5 ps, cooled it to 1400 K in 9 ps and then to 100 K, and relaxed it. r²SCAN at 500 eV (PAW, Γ point, dipole correction) then relaxed it for up to 12 steps, towards 0.12 eV/Å. Atoms tagged 0 stayed where the potentials put them, and those tagged 2 moved as one body. The undoped stacks' and crystalline oxides' values were calculated beforehand in the DFT code, with the same PAW files. A threshold shift is the vacuum step of a blank, which is the same stack with a layer of HfO₂, less this stack's.", "check_against_measurements": "This method missed its check: for six elements, differences between mean shifts were 0.32 V off, where 0.25 was allowed and predicting no change gives 0.44. That supports a large change's direction, and not its size. The other quantities are unchecked. No measured shift was compared for Lu. No measured shift was compared for V.", "limits": "There is no silicon channel, gate metal or fixed charge, and the layer was put at the interface by hand. The potentials have no explicit long-range electrostatics. PET-MAD's energies favour large dipoles more than r²SCAN's do, so it probably exaggerates differences between layers. The slab's free faces can set its gap. The melt's height is fixed by an assumed volume for each oxide, which the added thickness mostly repeats.", "note": "This is one small glass. Its step scatters from glass to glass by 0.6 to 1.2 V, depending on the layer, so only the mean of many is a prediction. A state's shares are as the DFT code divides it among the atoms, and another division would give other shares.", "zero_of_the_shifts": "The blank only adds HfO₂ to HfO₂, which should shift nothing, yet its vacuum step lies 0.26 ± 0.05 V from that of the stack with no layer, for an unknown cause. So the zero of these shifts is unsure by about that much, and those from the blank were mostly more negative than the measured ones. This layer's mean shift is negative from the blank and positive from the stack with no layer, so the calculation doesn't show which way it moves a threshold.", "threshold_shift_of_all_cells_V": {"mean": -0.107, "standard_error": 0.081, "cells": 127, "mean_from_the_stack_with_no_layer": 0.166}, "r2SCAN": {"vacuum_step_hafnia_less_silica_eV": -1.94, "slab_gap_eV": 2.197, "highest_filled_state_shares": {"O": 0.93, "Si": 0.02, "Hf": 0.0, "Lu": 0.05, "V": 0.0}, "lowest_empty_state_shares": {"O": 0.27, "Si": 0.01, "Hf": 0.01, "Lu": 0.01, "V": 0.7}, "threshold_shift_V": -0.446, "largest_force_left_eV_per_angstrom": 0.124, "dopants": {"Lu": {"effective_coordination_number": 5.26, "oxygen_bond_angstrom": 2.209, "share_of_its_oxygens_on_Si": 0.56, "share_of_its_oxygens_on_Hf": 0.41}, "V": {"effective_coordination_number": 3.89, "oxygen_bond_angstrom": 1.72, "share_of_its_oxygens_on_Si": 0.38, "share_of_its_oxygens_on_Hf": 0.25}}, "Si_O_Si_bridges": 39, "oxygens_on_one_Si": 18, "O_O_bonds": 0}, "structure_from_the_learned_potentials": {"cell_angstrom": [10.5, 10.5, 29.0], "elements": "O Si Si Si O O O Si O O O Si Si O Si O Si Si Si O Si O O Si O O O Si Si O O O O O Si O O Si O O Si O O O O Si O O Si O O O O Si O Si O O O Si Si O O Si O O O O O O O O Hf O O Hf O O O O Hf O O Hf Hf O Hf O O O Hf O Hf O O O O O Hf O Hf O O O Hf O O Hf O O Hf Hf O O Hf O O O O Hf Hf O O O O Hf O Hf O O Hf O O O Hf O O O Hf O Hf O O Hf Lu Lu O Lu O Lu O O V O Lu O O O Lu O O O O O V O", "tags": "1110001111100100011011100101100111000101100000110010101100000111001000012121221112122112221111122121211122121111212222112211112222121122222211211111111111111111111111", "positions_angstrom": [[2.594, 3.228, 11.744], [3.996, 2.781, 11.077], [6.701, 6.946, 8.984], [1.159, 3.825, 5.856], [6.919, 7.622, 5.871], [6.469, 1.469, 6.093], [10.428, 4.13, 9.784], [10.31, 4.54, 11.363], [5.046, 1.551, 15.188], [7.264, 0.326, 10.975], [8.12, 5.473, 16.281], [8.874, 3.632, 6.181], [10.361, 4.846, 8.356], [6.97, 10.365, 18.383], [3.841, 4.795, 5.659], [1.033, 4.197, 7.442], [7.846, 0.888, 6.77], [8.064, 1.208, 9.907], [3.371, 10.322, 10.046], [4.77, 3.497, 5.26], [7.522, 4.476, 10.595], [9.73, 0.887, 9.959], [1.642, 1.486, 13.536], [8.081, 8.376, 6.755], [1.217, 0.791, 8.092], [0.837, 5.684, 11.763], [1.856, 8.238, 7.273], [8.758, 6.924, 16.48], [0.433, 0.019, 9.292], [8.982, 2.022, 6.474], [10.392, 9.069, 8.725], [5.003, 2.667, 12.389], [6.404, 7.55, 12.715], [8.752, 4.865, 11.575], [2.26, 1.358, 6.99], [3.602, 4.779, 7.258], [3.718, 9.927, 8.483], [1.552, 3.024, 12.964], [2.317, 4.683, 5.067], [7.691, 2.874, 10.135], [5.436, 10.413, 15.087], [7.567, 8.204, 8.314], [1.594, 2.268, 5.841], [10.159, 4.002, 5.229], [4.715, 6.122, 5.338], [6.066, 3.047, 6.143], [6.235, 4.985, 11.473], [3.87, 1.336, 10.372], [0.318, 7.854, 7.749], [0.245, 6.421, 8.522], [1.71, 10.243, 10.368], [8.157, 9.908, 6.214], [2.082, 1.989, 16.135], [4.162, 3.597, 8.201], [0.092, 3.233, 12.324], [5.641, 6.523, 11.741], [7.372, 3.883, 5.619], [3.384, 2.216, 7.802], [7.768, 0.681, 8.356], [3.17, 9.232, 7.106], [5.41, 7.195, 6.348], [4.208, 3.802, 9.814], [7.539, 5.588, 9.363], [1.147, 1.123, 15.136], [5.585, 6.609, 7.862], [2.811, 0.039, 6.213], [5.868, 7.367, 10.301], [9.612, 7.793, 6.628], [8.996, 4.578, 7.504], [4.389, 8.449, 6.416], [5.712, 3.369, 7.715], [4.1, 6.32, 12.18], [4.276, 0.02, 23.504], [0.073, 9.054, 16.536], [5.748, 0.021, 22.119], [3.154, 0.039, 19.849], [2.983, 8.777, 23.877], [8.268, 7.019, 21.925], [9.654, 5.266, 19.902], [7.132, 8.705, 20.256], [0.509, 1.765, 18.648], [8.271, 3.52, 21.926], [7.134, 3.698, 18.216], [4.276, 3.52, 23.507], [6.86, 5.273, 22.411], [4.397, 3.834, 17.81], [0.687, 5.297, 18.428], [5.743, 7.021, 22.117], [0.177, 1.77, 23.927], [0.176, 8.771, 23.93], [8.366, 0.015, 19.817], [10.113, 1.495, 15.502], [8.48, 3.54, 19.795], [9.644, 8.719, 19.897], [1.908, 5.276, 20.139], [3.022, 0.021, 21.919], [5.424, 8.769, 23.932], [9.894, 7.041, 15.245], [9.528, 3.52, 23.508], [1.537, 5.203, 16.575], [1.609, 5.274, 22.405], [5.24, 9.737, 16.545], [1.937, 4.074, 14.139], [4.466, 9.874, 13.886], [1.613, 1.772, 22.404], [0.492, 7.023, 22.114], [9.842, 3.443, 18.018], [6.863, 1.77, 22.412], [4.404, 9.016, 19.438], [9.684, 0.189, 18.211], [5.985, 8.603, 18.123], [5.79, 5.27, 18.632], [5.748, 3.521, 22.12], [7.108, 5.209, 20.308], [1.612, 8.773, 22.403], [0.497, 0.022, 22.114], [0.174, 5.272, 23.93], [5.421, 5.272, 23.933], [4.593, 6.893, 18.13], [3.28, 3.483, 19.772], [9.526, 7.021, 23.507], [8.274, 0.014, 21.927], [7.057, 6.866, 18.433], [1.936, 8.788, 20.286], [6.978, 3.334, 14.407], [8.475, 6.993, 19.841], [3.02, 3.523, 21.923], [9.53, 0.018, 23.506], [8.234, 5.273, 23.881], [8.237, 1.773, 23.882], [0.558, 8.854, 18.492], [2.98, 5.276, 23.876], [9.683, 9.449, 14.131], [7.141, 1.804, 20.165], [6.861, 8.771, 22.41], [3.016, 7.03, 21.921], [0.495, 3.523, 22.115], [2.984, 1.773, 23.876], [4.273, 7.022, 23.505], [5.424, 1.77, 23.933], [3.253, 7.078, 19.717], [1.768, 0.051, 18.38], [8.234, 8.77, 23.883], [2.832, 3.811, 16.304], [8.533, 3.388, 16.181], [6.158, 9.567, 12.312], [9.701, 6.899, 17.914], [2.585, 9.787, 13.04], [1.873, 3.424, 18.328], [2.314, 6.012, 13.097], [4.41, 5.212, 20.078], [7.848, 8.294, 16.562], [0.294, 8.52, 14.869], [4.3, 1.681, 19.459], [8.558, 10.359, 16.027], [1.857, 1.811, 20.292], [1.723, 7.149, 18.404], [4.0, 9.501, 11.293], [6.066, 1.813, 18.107], [9.672, 1.843, 20.107], [4.448, 4.125, 14.929], [1.65, 10.09, 14.997], [6.897, 10.253, 14.402], [1.638, 7.96, 13.705], [5.409, 2.963, 14.15], [7.521, 1.637, 16.563]]}, "structure_after_r2SCAN": {"cell_angstrom": [10.5, 10.5, 29.0], "elements": "O Si Si Si O O O Si O O O Si Si O Si O Si Si Si O Si O O Si O O O Si Si O O O O O Si O O Si O O Si O O O O Si O O Si O O O O Si O Si O O O Si Si O O Si O O O O O O O O Hf O O Hf O O O O Hf O O Hf Hf O Hf O O O Hf O Hf O O O O O Hf O Hf O O O Hf O O Hf O O Hf Hf O O Hf O O O O Hf Hf O O O O Hf O Hf O O Hf O O O Hf O O O Hf O Hf O O Hf Lu Lu O Lu O Lu O O V O Lu O O O Lu O O O O O V O", "tags": "1110001111100100011011100101100111000101100000110010101100000111001000012121221112122112221111122121211122121111212222112211112222121122222211211111111111111111111111", "positions_angstrom": [[2.309, 2.773, 11.207], [3.873, 2.672, 10.859], [6.705, 6.944, 8.982], [1.159, 3.825, 5.856], [6.919, 7.622, 5.871], [6.469, 1.469, 6.093], [10.422, 4.147, 9.789], [10.301, 4.494, 11.379], [4.875, 1.734, 14.863], [7.262, 0.317, 10.938], [7.805, 5.291, 15.742], [8.874, 3.632, 6.181], [10.361, 4.846, 8.356], [7.37, 10.181, 17.635], [3.841, 4.795, 5.659], [1.033, 4.197, 7.442], [7.846, 0.888, 6.77], [8.076, 1.213, 9.898], [3.399, 10.28, 10.004], [4.77, 3.497, 5.26], [7.538, 4.48, 10.59], [9.743, 0.88, 9.962], [1.517, 1.174, 13.138], [8.081, 8.376, 6.755], [1.217, 0.791, 8.092], [0.935, 5.464, 11.907], [1.856, 8.238, 7.273], [8.593, 6.684, 15.864], [0.436, 0.019, 9.284], [8.982, 2.022, 6.474], [10.392, 9.069, 8.725], [4.783, 2.744, 12.193], [6.298, 7.486, 12.768], [8.762, 4.906, 11.575], [2.26, 1.358, 6.99], [3.602, 4.779, 7.258], [3.718, 9.927, 8.483], [1.484, 2.71, 12.575], [2.317, 4.683, 5.067], [7.724, 2.878, 10.142], [5.261, 10.566, 14.813], [7.567, 8.204, 8.314], [1.594, 2.268, 5.841], [10.159, 4.002, 5.229], [4.715, 6.122, 5.338], [6.066, 3.047, 6.143], [6.239, 4.959, 11.464], [4.098, 1.216, 10.239], [0.318, 7.854, 7.749], [0.245, 6.421, 8.522], [1.74, 10.249, 10.358], [8.157, 9.908, 6.214], [1.79, 1.802, 15.791], [4.162, 3.597, 8.201], [-0.034, 3.104, 12.263], [5.602, 6.471, 11.742], [7.372, 3.883, 5.619], [3.384, 2.216, 7.802], [7.768, 0.681, 8.356], [3.17, 9.232, 7.106], [5.41, 7.195, 6.348], [4.166, 3.835, 9.784], [7.541, 5.588, 9.36], [0.972, 0.891, 14.709], [5.585, 6.609, 7.862], [2.811, 0.039, 6.213], [5.901, 7.368, 10.325], [9.612, 7.793, 6.628], [8.996, 4.578, 7.504], [4.389, 8.449, 6.416], [5.712, 3.369, 7.715], [4.048, 6.231, 12.106], [4.484, -0.123, 22.818], [-0.166, 8.682, 16.026], [5.957, -0.122, 21.433], [3.368, -0.111, 19.186], [3.192, 8.634, 23.19], [8.477, 6.876, 21.238], [9.907, 5.111, 19.293], [7.313, 8.61, 19.574], [0.771, 1.669, 17.918], [8.48, 3.377, 21.24], [7.306, 3.5, 17.618], [4.484, 3.377, 22.82], [7.068, 5.13, 21.724], [4.578, 3.596, 17.232], [0.838, 5.189, 17.717], [5.952, 6.878, 21.431], [0.385, 1.627, 23.241], [0.385, 8.628, 23.243], [8.659, -0.085, 19.149], [9.938, 1.311, 14.9], [8.701, 3.409, 19.121], [9.84, 8.552, 19.168], [2.107, 5.182, 19.447], [3.231, -0.122, 21.232], [5.632, 8.626, 23.246], [9.684, 6.745, 14.592], [9.736, 3.377, 22.821], [1.851, 5.095, 15.816], [1.818, 5.132, 21.719], [5.189, 10.066, 16.358], [2.235, 3.567, 13.716], [4.26, 9.931, 13.715], [1.822, 1.629, 21.717], [0.7, 6.88, 21.428], [10.029, 3.365, 17.31], [7.072, 1.627, 21.726], [4.601, 8.83, 18.921], [9.991, 0.09, 17.56], [6.189, 8.492, 17.63], [5.996, 5.117, 17.912], [5.956, 3.378, 21.434], [7.326, 5.052, 19.626], [1.821, 8.63, 21.716], [0.705, -0.121, 21.427], [0.383, 5.129, 23.243], [5.63, 5.129, 23.246], [4.752, 6.774, 17.456], [3.502, 3.37, 19.125], [9.734, 6.878, 22.82], [8.482, -0.129, 21.24], [7.186, 6.755, 17.898], [2.113, 8.647, 19.606], [7.002, 3.279, 13.856], [8.697, 6.808, 19.17], [3.229, 3.38, 21.236], [9.739, -0.125, 22.82], [8.443, 5.13, 23.194], [8.445, 1.63, 23.195], [0.772, 8.8, 17.808], [3.189, 5.134, 23.19], [9.555, 9.239, 13.566], [7.347, 1.604, 19.513], [7.07, 8.628, 21.724], [3.225, 6.887, 21.234], [0.704, 3.38, 21.428], [3.193, 1.63, 23.189], [4.481, 6.88, 22.819], [5.633, 1.627, 23.246], [3.412, 6.924, 19.017], [2.026, -0.094, 17.695], [8.443, 8.627, 23.196], [2.969, 3.513, 15.757], [8.542, 3.247, 15.557], [6.076, 9.466, 12.122], [9.667, 6.509, 17.202], [2.447, 9.586, 12.752], [2.06, 3.383, 17.7], [2.429, 5.777, 13.28], [4.632, 5.086, 19.392], [7.703, 8.078, 15.929], [0.095, 8.254, 14.354], [4.496, 1.539, 18.944], [8.44, 10.204, 15.48], [2.038, 1.674, 19.594], [1.833, 7.033, 17.689], [3.991, 9.36, 11.172], [6.199, 1.597, 17.548], [9.876, 1.737, 19.398], [4.56, 4.371, 14.578], [1.453, 9.859, 14.706], [6.692, 10.286, 14.092], [1.557, 7.752, 13.412], [5.39, 3.106, 13.8], [7.507, 1.558, 15.921]]}, "run_times": ["melt and quench of 2 cells with the learned potential PET-MAD, 64 runs (166 atoms): 2,154 to 5,784 s each on 4 vCPUs (AMD EPYC, Intel Xeon).", "r²SCAN relaxation, 128 runs (166 atoms): 105 to 1,331 s each on 16 vCPUs (AMD EPYC, Intel Xeon).", "HSE06 single point, 4 runs (166 atoms): 448 to 877 s each on 16 vCPUs (AMD EPYC, Intel Xeon)."]}